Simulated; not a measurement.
{"material": "amorphous Ge₃₃Te₆₇", "nominal_atomic_percent": {"Ge": 33.0, "Te": 67.0}, "how_its_cells_were_made": "A learned potential (a NEP) cooled 6 melts of about 100 atoms (starting temperature 1200 K) at 0.7 to 2.1 K/ps, under 0.3 GPa, and another, PET-MAD, annealed them. VASP, in r²SCAN+rVV10 without spin, then relaxed each glass's atoms and volume at 0 K. The melts were cooled under a load, which was chosen to bring six trial glasses near their measured densities. So fast a quench leaves more disorder than a real glass has, and the composition may really crystallise or unmix.", "cell": "Number 5 of 6. One cell's values scatter about the glass's.", "atoms_in_the_cell": {"Ge": 33, "Te": 67}, "structure": {"method": "A learned potential's quench, last relaxed in r²SCAN+rVV10 by our DFT code.", "cubic_cell_side_angstrom": 15.008, "positions_angstrom": {"Ge": [[6.46, 0.62, 12.55], [3.74, 10.24, 8.65], [3.67, 4.17, 12.63], [7.18, 2.33, 5.71], [1.09, 0.89, 7.38], [12.35, 2.24, 0.15], [13.35, 8.99, 8.67], [3.15, 6.75, 7.91], [4.28, 14.7, 0.66], [9.67, 14.8, 10.42], [11.98, 12.05, 10.43], [14.5, 12.12, 7.84], [5.19, 7.62, 12.87], [8.32, 12.83, 11.02], [6.02, 6.33, 4.89], [11.15, 5.56, 14.86], [11.54, 11.74, 1.31], [4.97, 10.2, 4.96], [2.61, 1.83, 12.8], [8.61, 8.78, 3.92], [8.93, 12.82, 3.38], [14.77, 4.74, 5.79], [9.02, 2.59, 1.41], [3.63, 3.62, 6.53], [11.17, 6.85, 9.95], [9.84, 5.31, 4.18], [8.52, 8.73, 11.43], [3.11, 12.54, 3.28], [11.29, 4.13, 7.46], [0.02, 4.8, 13.8], [11.98, 14.21, 1.39], [0.07, 3.17, 7.66], [7.64, 6.51, 0.91]], "Te": [[6.99, 14.42, 3.85], [9.35, 14.65, 7.79], [14.27, 10.73, 10.52], [3.27, 4.71, 4.08], [1.68, 6.97, 1.57], [14.49, 9.72, 6.49], [11.5, 3.78, 2.1], [5.97, 1.64, 14.93], [3.62, 1.04, 6.68], [4.93, 2.57, 3.09], [2.61, 14.35, 13.73], [13.26, 1.57, 4.85], [7.04, 12.04, 8.93], [6.84, 13.14, 13.11], [12.05, 14.44, 11.45], [3.03, 9.32, 0.7], [14.22, 0.62, 0.94], [8.96, 11.73, 1.03], [1.97, 8.55, 9.54], [4.53, 1.01, 10.81], [6.88, 0.89, 7.96], [12.45, 5.97, 5.95], [14.86, 14.39, 5.59], [8.55, 7.08, 5.96], [1.26, 2.97, 0.1], [12.6, 3.88, 13.05], [10.83, 14.59, 3.72], [3.0, 9.1, 12.96], [14.26, 12.57, 13.69], [13.75, 6.57, 9.62], [7.25, 8.94, 13.84], [5.42, 3.87, 10.7], [11.68, 12.27, 7.88], [6.24, 9.13, 2.93], [2.7, 12.22, 7.35], [4.97, 12.25, 1.29], [8.58, 1.85, 11.57], [8.74, 4.47, 14.34], [12.75, 10.46, 14.35], [5.08, 11.04, 10.71], [6.07, 4.53, 7.02], [2.56, 9.92, 4.07], [14.84, 10.29, 2.23], [12.94, 2.82, 9.04], [10.0, 11.12, 12.05], [0.26, 3.16, 3.77], [10.74, 7.42, 12.44], [2.24, 4.23, 8.8], [7.31, 4.67, 3.08], [4.83, 5.6, 14.52], [5.84, 6.84, 10.49], [2.94, 0.59, 2.73], [12.46, 10.78, 3.61], [0.35, 1.55, 11.47], [0.81, 12.69, 1.33], [5.07, 12.88, 5.47], [5.51, 8.9, 7.16], [1.15, 14.59, 9.69], [10.36, 0.56, 14.74], [10.74, 9.01, 8.55], [9.57, 4.94, 9.22], [9.99, 7.73, 1.94], [9.88, 2.88, 5.66], [9.35, 10.94, 5.17], [1.48, 6.72, 5.66], [1.55, 5.59, 11.83], [14.34, 6.88, 0.22]]}}, "density": {"method": "The volume that VASP's r²SCAN+rVV10 gave after the learned potential's quench.", "known_error": "It was about 4% under the measured density in 32 chalcogenide glasses and films.", "g_per_cm3": 5.38}, "thermal_conductivity": {"method": "Calculated by the harmonic theory of Allen and Feldman, in r²SCAN+rVV10 without spin, by our plane-wave PAW DFT code. That relaxed the cell's atoms again at its volume, to 0.003 eV/Å, and found its force constants by perturbation theory, at 300 eV and Γ. They were interpolated to 4×4×4 wavevectors, with the long-ranged forces of the Born charges. A mode's diffusivity sums its couplings to the others by the heat flux, and we gave that sum's delta function a Gaussian's standard deviation of 0.28 meV, which is four spacings of the lower half of the modes. The modes have Bose–Einstein statistics, and the structure is frozen at every temperature. Anharmonicity, the long free paths of sound waves, any electrons' heat and a film's interfaces are left out.", "known_error": "It usually reads low, and it failed its check on changes. For about 35 chalcogenide glasses and films at room temperature, it gave a median of about 0.75 of the measured value, and 0.6 to 1.15 for eight in ten. Most bulk selenides read about 0.7, as did Ge₂Sb₂Te₅, the best-measured film, while one laboratory's films and two Te-rich glasses mostly read high. It followed the changes among bulk Ge–Ga–Se glasses, but among like tellurides it did worse than assuming none. Other temperatures are unchecked, and many such glasses soften or crystallise below 600 K.", "at_300_k_w_per_m_k": 0.135, "along_x_y_and_z_at_300_k_w_per_m_k": [0.147, 0.135, 0.123], "by_temperature_w_per_m_k": {"100 K": 0.127, "150 K": 0.132, "200 K": 0.133, "250 K": 0.134, "300 K": 0.135, "400 K": 0.135, "500 K": 0.136, "600 K": 0.136}}, "dielectric_response": {"method": "Perturbation theory in r²SCAN+rVV10 by our DFT code, on one shifted k-point, with the ions' part from the harmonic modes at Γ. One soft mode can dominate that part in a cell.", "known_error": "These weren't checked against measurements, and defect levels in a quenched cell's gap can inflate them. In 99 chalcogenide cells the electronic constant was a median 6% above that of a method in VASP, and the static one 9%. In this cell, the program warned that the k-points may be too few for this response.", "electronic_dielectric_constant": 16.6, "static_dielectric_constant": 28.9, "mean_born_charges_e": {"Ge": 2.22, "Te": -1.09}}, "notes_on_the_results": {"remarks": ["1 of the 6 melts showed Bragg peaks at first, and ended amorphous only when cooled again, faster."]}, "run_times": ["r²SCAN+rVV10 relaxation, perturbation theory with a field and Allen–Feldman sums in our DFT code (100 atoms): 2,873 s on 16 vCPUs (AMD EPYC)."]}